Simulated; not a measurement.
{"formula": "MoNiGa", "space_group": "Imma", "property": "Bader charges", "method": {"name": "r²SCAN, with Bader's analysis of the density", "program": "our DFT code", "known_error": "In our tests on over 100 crystals, our DFT code's and VASP's mean charges of an element differed by 0.01 e in the median, and by about 0.3 e at most, in perchlorates, where our DFT code's match a calculation with all the electrons."}, "notes": ["A Bader charge is not an oxidation state: in a salt it's usually smaller, and in an alloy it also counts how the atoms share the space.", "Our own script averages the atoms' charges, and gives any maximum of the density on a bond between two like atoms of a non-metal or metalloid to those atoms.", "Electrons between the atoms, as in an electride, count as an atom's unless the density has a maximum there."], "structure": {"cell": {"a": 4.757, "b": 4.885, "c": 6.685}, "sites": [["Mo", "4e", 0, 0.25, 0.6276], ["Ni", "4c", 0.25, 0.25, 0.25], ["Ga", "4a", 0, 0, 0]], "relaxed_in": "r²SCAN", "starting_structure": "a calculated one from the Alexandria database"}, "values": {"mean_charges_e": {"Mo": 0.44, "Ni": -0.46, "Ga": 0.02}, "mean_basin_volumes_Å3": {"Mo": 15.3, "Ni": 11.7, "Ga": 11.8}}, "ground_state": {"method": "r²SCAN", "program": "our DFT code", "energy_above_hull_meV_per_atom": 45, "magnetic_order": "none"}, "run_times": {"this_property": ["Our DFT code, r²SCAN single point with Bader charges (6 atoms, 1,152 k-points): 25 s on 4 vCPUs (AMD EPYC)."]}}